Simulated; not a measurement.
{"formula": "ScInF4", "space_group": "C2/c", "property": "electric field gradients and quadrupole couplings", "method": {"name": "r²SCAN", "program": "dft", "known_error": "In our tests on 74 crystals, 83 quadrupole couplings of various elements lay typically 10% from the measured ones, and within 25% four times in five, though small ones can be far off."}, "notes": ["The gradients are for atoms at rest. Vzz is the tensor's principal value of largest size. A coupling is the size of eQVzz/h, for the isotope's tabulated quadrupole moment Q (Stone, IAEA, INDC(NDS)-0833, 2021). A site's number counts its element's sites in the structure's order.", "Spin–orbit coupling is left out, which can move the gradients at and beside In. In our tests it moved some heavy elements' by next to nothing, and Bi's in Bi₂Se₃ by over half.", "The remaining notes are on the crystal's structure and ground state.", "The gap of a halide in r²SCAN is typically 25 to 35% too narrow, by our tests."], "structure": {"cell": {"a": 13.426, "b": 5.235, "c": 5.733, "beta": 106.05}, "sites": [["Sc", "4c", 0.25, 0.25, 0], ["In", "4e", 0, 0.2521, 0.25], ["F", "8f", 0.1078, 0.1024, 0.9403], ["F", "8f", 0.2084, 0.4564, 0.6865]], "relaxed_in": "r²SCAN", "starting_structure": "a calculated one from the Alexandria database"}, "values": {"sites": {"Sc": {"Vzz_1e21_V_per_m2": -2.52, "asymmetry": 0.21, "isotope": "45Sc", "quadrupole_coupling_size_MHz": 13.4, "highest_NQR_line_MHz": 2.86}, "In": {"Vzz_1e21_V_per_m2": -7.03, "asymmetry": 0.06, "Vzz_axis": "along b", "isotope": "115In", "quadrupole_coupling_size_MHz": 131, "highest_NQR_line_MHz": 21.9}, "F1": {"Vzz_1e21_V_per_m2": 3.99, "asymmetry": 0.7}, "F2": {"Vzz_1e21_V_per_m2": 4.91, "asymmetry": 0.11}}}, "ground_state": {"method": "r²SCAN", "program": "dft", "energy_above_hull_meV_per_atom": 16, "magnetic_order": "none"}, "notes_on_the_results": {"notes": ["By Löwdin's projections, In's p orbital along the axis of Vzz holds 0.29 electrons, and the two across it 0.20 each on average. These counts move charge from anions to cations, so they compare only between sites with like neighbours, and to about 0.03 electron. In our tests an imbalance of under 0.2 electron followed the gradient poorly."]}, "run_times": {"this_property": ["r²SCAN single point with electric field gradients (12 atoms, 243 k-points): 16 s on 4 vCPUs (AMD EPYC).", "r²SCAN single point (12 atoms, 243 k-points): 20 s on 4 vCPUs (AMD EPYC).", "Together these used 2.4 vCPU-minutes."]}}